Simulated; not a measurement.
{"formula": "K3PaSn2S6", "space_group": "C2/m", "property": "point defect", "of": {"defect": "Sn vacancy"}, "method": {"name": "r²SCAN+rVV10 supercell at one k-point, searched from several starting structures in PBEsol, corrected for its size, and set against HSE06's band edges", "program": "VASP 6.6.1, with our DFT code for the band edges and the permittivity, and pydefect 0.10.1 for the correction"}, "notes": ["Charges from +2 to −2 were calculated, in a supercell of 48 atoms whose images lie 11.2 Å apart. There, at one mean-value k-point, away from Γ, VASP relaxed 28 defect structures with PBEsol, and then, with r²SCAN+rVV10, the best at each charge that the defect held. A relaxation stops, often at its first step in the second functional, once it is predicted to gain under 4 meV more in the first or 8 meV in the second, and that gain is counted. One that runs out of steps may have up to 50 meV left. The size correction (after Kumagai and Oba) uses a static permittivity of 7 to 42 by axis.", "The remaining notes are on the crystal's structure and ground state.", "Few compounds of Pa have been made, so a missing competing phase is likelier than usual.", "The gap in r²SCAN+rVV10 is typically 20 to 30% too narrow, by our tests.", "With spin–orbit coupling a gap in r²SCAN+rVV10 is usually too narrow, so it needn't be nearer the real one than the gap without."], "caution": "Some of these results are doubtful; see the notes after them.", "values": {"host_band_gap_eV": 2.06, "stable_charges": [0, -2], "transition_levels": [{"charges": "0/-2", "above_valence_band_eV": 0.38, "below_conduction_band_eV": 1.68}], "formation_energy_with_fermi_level_at_valence_band_top_eV": {"0": 1.33, "-2": 2.1}, "formation_energy_with_fermi_level_in_mid_gap_eV": 0.04, "growth_for_these_energies": {"favours_the_defect": "most", "chemical_potentials_from_elements_at_0_K_eV": {"Sn": -0.44}, "in_equilibrium_with": ["solid K₃PaS₄ (structure by analogy)", "solid KPa₂S₅ (structure by analogy)", "solid K₂Sn₂S₅ from the Materials Project"]}, "opposite_growth": {"chemical_potentials_from_elements_at_0_K_eV": {"Sn": 0.0}, "in_equilibrium_with": ["elemental Sn"], "adds_to_formation_energy_eV": 0.44}}, "structure": {"cell": {"a": 7.24, "b": 12.52, "c": 7.479, "beta": 108.74}, "sites": [["K", "2a", 0, 0, 0], ["K", "4g", 0, 0.3246, 0], ["Pa", "2d", 0, 0.5, 0.5], ["Sn", "4h", 0, 0.1653, 0.5], ["S", "4i", 0.2609, 0, 0.7071], ["S", "8j", 0.2228, 0.3454, 0.7049]], "relaxed_in": "r²SCAN+rVV10", "starting_structure": "a calculated one from the Alexandria database"}, "ground_state": {"method": "r²SCAN+rVV10", "program": "our DFT code", "energy_above_hull_meV_per_atom": 0, "magnetic_order": "none"}, "notes_on_the_results": {"notes": ["Aligned by the mean electrostatic potential, HSE06's valence-band top lies 0.19 eV below r²SCAN+rVV10's, and its conduction-band bottom 0.59 eV above r²SCAN+rVV10's, whose gap is 1.28 eV with the supercell's settings. These values leave out spin–orbit coupling, which narrows the ground state's gap by 0.16 eV. Unless it is said below, a deep level stays put while those edges move, so its depth changes by that edge's shift.", "The level (0/−2) takes more than one electron at once (negative U), and there the charge −1 lies 0.29 eV higher by a hydrogen-like estimate.", "At a charge of −2, its 6 nearest S (at first 2.90 Å away) move about 0.1 Å outwards. At a charge of 0, its 6 nearest S (at first 2.90 Å away) move by up to 0.2 Å outwards.", "At a charge of 0 or above, the vacancy's holes can bond the anions around it in many ways. So further starting structures brought those anions together, or moved one towards the empty site. The most promising new structures, if any, were also relaxed in r²SCAN+rVV10, and count where it finds them clearly lower. A still lower one isn't ruled out. Much of the conduction-band bottom lies on Pa, whose 5f levels r²SCAN+rVV10 misplaces, so the defect's levels are less sure than usual.", "With the Fermi level at the valence-band top, the formation energy is 2.95 eV at a charge of +2. By these runs that charge is never stable, and in a larger cell the defect may not keep it.", "With the Fermi level less than 1.01 eV below the conduction-band bottom its energy is below zero, so it would form until it had pushed the Fermi level back."], "on_the_method": {"known_error": "This sort of defect wasn't checked systematically, but donors' levels deeper than 0.1 eV were 0.4 eV from measured ones on average, and anion vacancies' 0.6 eV; formation energies were 0.5 eV off for Schottky and Frenkel pairs, nearly all in halides, and a like calculation of neutral oxygen vacancies was 0.8 eV off."}}, "run_times": {"this_property": ["Our DFT code, r²SCAN single point, 2 runs (12 atoms): 7 s (30 k-points) and 18 s (5×5×5 k-mesh) on 4 vCPUs (AMD EPYC).", "Our DFT code, r²SCAN single point with band energies, 2 runs (12 atoms, 30 k-points): 7 s (bands at 56 k-points) and 9 s (bands at 77 k-points) on 16 vCPUs (AMD EPYC).", "Our DFT code, r²SCAN single point with band energies (12 atoms, 63 k-points, bands at 4 k-points): 15 s on 4 vCPUs (AMD EPYC).", "Our DFT code, HSE06 single point with band energies (12 atoms, 60 k-points, bands at 4 k-points): 3.3 min on 16 vCPUs (Intel Xeon).", "Our DFT code, r²SCAN DFPT Γ-point phonons, permittivity and Born charges with their ground state (12 atoms, 84 k-points, 128-point k-mesh for the field's response in a reduced basis, 1,152-point k-mesh for the sum of the electric susceptibility): 14 min on 16 vCPUs (AMD EPYC).", "pydefect, finite-size charge corrections, 22 runs: 2 to 4 s each on 4 vCPUs (AMD EPYC), summing to 54 s.", "Its runs, timed or not, include those on the perfect crystal, and any on an element, but not those behind its hull of competing phases."]}}